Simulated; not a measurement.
{"formula": "Yb3Cu4Si4", "space_group": "Immm", "property": "magnetic moments under pressure", "method": {"name": "r²SCAN, from cells of slightly less and more volume with the shape and atoms relaxed, at 0 K", "program": "dft", "known_error": "In our tests of r²SCAN on three strongly magnetic metals, the net moment's fall with pressure was within 12% of the measured one in two of them, but three times too small in YFe₂, and in 29 crystals whose d ln m/d ln V was 1 or more, another meta-GGA found no magnetic order in half, and typically differed by a factor of two in the rest."}, "notes": ["The values leave out spin–orbit coupling.", "The remaining notes are on the crystal's structure and ground state.", "r²SCAN binds trivalent Yb too weakly, by about 0.6 eV for each Yb atom beyond its usual error, and divalent YbCl₂ by 0.4, in our tests against measurement. It also puts Yb's filled 4f levels too high, which narrows the gap of a compound of divalent Yb or closes it.", "r²SCAN can give a metal moments that are too large, or that the real one lacks, and can choose the wrong order."], "caution": "Some of these results are doubtful; see the notes after them.", "structure": {"cell": {"a": 4.105, "b": 6.53, "c": 13.515}, "sites": [["Yb", "2a", 0, 0, 0], ["Yb", "4j", 0.5, 0, 0.3707], ["Cu", "8l", 0, 0.3096, 0.3303], ["Si", "4h", 0, 0.1819, 0.5], ["Si", "4i", 0, 0, 0.2173]], "relaxed_in": "r²SCAN", "starting_structure": "a calculated one from the Materials Project"}, "values": {"log_moment_slope_with_log_volume": null, "hydrostatic_bulk_modulus_GPa": null}, "ground_state": {"method": "r²SCAN", "program": "dft", "energy_above_hull_meV_per_atom": 22, "magnetic_order": "ferrimagnetic", "kind_of_order_is_decided_in_this_method": false}, "notes_on_the_results": {"notes": ["The moments end in another state, even with no strain, so the numbers that follow may be far off, and don't count as results. With 2% less and more volume (steps of 0.02 in ln V), and the shape and atoms relaxed, in the same magnetic order, the pressure changes by +2.10 and −1.93 GPa, which is a bulk modulus of 101 GPa. Each 1% of volume changes a by 0.31%, b by 0.34% and c by 0.36%. The integral of the spin density's size, which is 0.13 μB per atom, changes by −0.54% when squeezed and by −0.78% when stretched. Those make no single slope, as where the spin state changes. The squeezed side alone gives a d ln m/d ln V of 0.27 and the stretched side −0.39, and neither counts as a result.", "Its elastic constants didn't settle whether the structure is mechanically stable, and these results are for it with its symmetry kept.", "The remaining notes are on the crystal's structure and ground state.", "The magnetic order is undecided, since the runs disagree on how the lowest states rank.", "Spin–orbit coupling takes the ground state's density of states at the Fermi level from 1.28 to 1.61 per eV per atom. So large a change may come from a sharp peak, and is then unreliable.", "Spin–orbit coupling takes the ground state's largest spin moment from 0.43 to 0.27 μB."]}, "run_times": {"this_property": ["r²SCAN relaxation in a fixed cell, with its SCF unconverged, 9 runs (22 atoms, 294 k-points, spin-polarised): 9.2 to 12 min each on 16 vCPUs (AMD EPYC), summing to 94 min.", "r²SCAN relaxation in a fixed cell, 9 runs (22 atoms, 294 k-points, spin-polarised): from 59 min to 79 min (both of those: 5 steps) on 32 vCPUs (Intel Xeon), summing to 9.9 h.", "Together these used 343 vCPU-hours."]}}